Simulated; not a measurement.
{"formula": "Ti2Co2PdAl5", "space_group": "P4/mbm", "property": "orbital make-up of the electronic states", "method": {"name": "r²SCAN, with Löwdin's projections of the states", "program": "our DFT code", "known_error": "In our tests on 61 crystals, our DFT code and VASP agreed within 0.05 eV on a centre and 1 point on a share nine times in ten, but another choice of orbitals often changes a share by 10 to 60% of itself, and typically moves a centre by 0.1 eV, or by 0.3 for an early metal's d and 0.7 for a metal's p."}, "notes": ["Our DFT code projects the states on free atoms' orbitals, made orthogonal by Löwdin's method, and our own script averages over energy, so counts and shares are approximate.", "A shell's centre is the mean energy of the middle 80% of its filled states, over all its element's atoms, and its marks are the means around their 10% and 90% points. Its count includes its share of the bonds, so a formally empty shell has one too.", "Energies are from the Fermi level, and states are counted down to −12 eV, or −17 for Ti 3d and Al 3p. A shell may have gaps between its marks, so its centre is a mean and needn't be a level. Weight in a distant band can pull a mark far out, and the centre too.", "Densities of states are of both spins, and are converged to about 5%, except beside narrow peaks and in dips. Those at the Fermi level are averaged over about 0.1 eV, so beside a steep edge they take in its tail.", "The rest of the states lies in shells that aren't named, such as most elements' outer s, or in no orbital, as between the atoms. Most metals' empty p shells aren't projected on, so their neighbours' counts and shares take in part of that weight.", "The remaining notes are on the crystal's structure and ground state.", "r²SCAN puts the magnetic metals Cr, Fe and Co too low in energy beside many of their compounds, so one that has been made can seem unstable, most of all where that element is among its competing phases."], "structure": {"cell": {"a": 8.56, "c": 3.88}, "sites": [["Ti", "4g", 0.1727, 0.6727, 0], ["Co", "4g", 0.3835, 0.8835, 0], ["Pd", "2a", 0, 0, 0], ["Al", "2c", 0, 0.5, 0.5], ["Al", "8j", 0.0731, 0.2072, 0.5]], "relaxed_in": "r²SCAN", "starting_structure": "a calculated one from the Alexandria database"}, "values": {"filled_shells": {"Ti 3d": {"electrons_per_atom": 2.9, "centre_eV": -1.85, "lower_mark_eV": -4.5, "upper_mark_eV": -0.3}, "Co 3d": {"electrons_per_atom": 8.0, "centre_eV": -1.89, "lower_mark_eV": -3.4, "upper_mark_eV": -0.8}, "Pd 4d": {"electrons_per_atom": 9.3, "centre_eV": -3.78, "lower_mark_eV": -5.2, "upper_mark_eV": -1.8}, "Al 3p": {"electrons_per_atom": 2.4, "centre_eV": -3.77, "lower_mark_eV": -7.6, "upper_mark_eV": -0.8}}, "states_at_the_fermi_level_per_eV_per_atom": 0.32, "mean_states_per_eV_per_atom_in_ranges_from_the_fermi_level": {"−1.5 to 0 eV": 0.81, "−0.3 to 0 eV": 0.46, "0 to 0.3 eV": 0.33, "0 to 1.5 eV": 0.59}, "shares_at_the_fermi_level_percent": {"Ti 3d": 38, "Al 3p": 25, "Co 3d": 21, "Pd 4d": 7, "the rest": 8}, "states_at_the_fermi_level_per_eV_per_atom_of_its_element": {"Ti 3d": 0.62, "Co 3d": 0.34, "Pd 4d": 0.21, "Al 3p": 0.16}}, "ground_state": {"method": "r²SCAN", "program": "our DFT code", "energy_above_hull_meV_per_atom": 106, "magnetic_order": "none"}, "notes_on_the_results": {"notes": ["Within 1.5 eV of the Fermi level the density of states, per eV and atom and averaged over about 0.1 eV, is highest (1.30) at −1.30 eV. Within 1.5 eV of the Fermi level it is lowest (0.30) at +0.10 eV."]}, "run_times": {"this_property": ["Our DFT code, r²SCAN single point with density of states (20 atoms, 144 k-points, 1,088-point k-mesh for the density of states): 23 s on 16 vCPUs (AMD EPYC)."]}}